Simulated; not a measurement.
{"formula": "C16H11NO", "space_group": "P-1", "property": "effective masses", "method": {"name": "r²SCAN+rVV10 without spin–orbit coupling or phonons, as the bare bands' conductivity masses, averaged over each edge's carriers at 300 K", "program": "The DFT code and BoltzTraP2 26.3.1"}, "notes": ["A carrier's mass is the harmonic mean over directions.", "The distance to the next band is the least at one k-point, among the states within 0.1 eV of the edge.", "Values are capped at 50 mₑ. A heavier mass is only rough, and the interpolation's noise can make it far too light.", "Coordinates of k are in the reciprocal axes of the conventional cell.", "The remaining notes are on the crystal's structure and ground state.", "In a crystal of molecules, the gap in r²SCAN+rVV10 was typically 35 to 45% narrower than by G₀W₀ in our tests."], "caution": "Some of these results are doubtful; see the notes after them.", "structure": {"cell": {"a": 5.669, "b": 8.832, "c": 12.494, "alpha": 86.46, "beta": 79.1, "gamma": 77.16}, "sites": [["C", "2i", 0.0359, 0.0196, 0.2884], ["C", "2i", 0.0453, 0.0578, 0.794], ["C", "2i", 0.1258, 0.1231, 0.8575], ["C", "2i", 0.1804, 0.9371, 0.6169], ["C", "2i", 0.2101, 0.3121, 0.4472], ["C", "2i", 0.2176, 0.1946, 0.9274], ["C", "2i", 0.2385, 0.4655, 0.1227], ["C", "2i", 0.2573, 0.913, 0.3261], ["C", "2i", 0.2506, 0.3642, 0.5279], ["C", "2i", 0.2991, 0.2607, 0.9903], ["C", "2i", 0.3007, 0.4247, 0.6155], ["C", "2i", 0.3265, 0.5281, 0.2015], ["C", "2i", 0.3512, 0.481, 0.6926], ["C", "2i", 0.3852, 0.3349, 0.0665], ["C", "2i", 0.38, 0.7234, 0.9077], ["C", "2i", 0.439, 0.54, 0.7764], ["H", "2i", 0.0216, 0.7755, 0.7857], ["H", "2i", 0.0569, 0.515, 0.1053], ["H", "2i", 0.1224, 0.878, 0.5555], ["H", "2i", 0.1753, 0.2676, 0.3746], ["H", "2i", 0.2066, 0.8098, 0.3682], ["H", "2i", 0.2158, 0.6275, 0.247], ["H", "2i", 0.2409, 0.0404, 0.5798], ["H", "2i", 0.3243, 0.9757, 0.3824], ["H", "2i", 0.2603, 0.8236, 0.9498], ["H", "2i", 0.3345, 0.8588, 0.6455], ["H", "2i", 0.4046, 0.8781, 0.2568], ["O", "2i", 0.1165, 0.156, 0.2434], ["N", "2i", 0.2943, 0.6638, 0.8322]], "relaxed_in": "r²SCAN+rVV10", "starting_structure": "a measured one from the Crystallography Open Database"}, "values": {"electron_mass_mₑ": 2.1, "electron_masses_by_direction_mₑ": {"at 4° from c": 0.73, "at 19° from b": 16, "at 18° from the normal to the bc plane": "over 50"}, "electron_density_of_states_mass_mₑ": 7.4, "effective_density_of_conduction_states_at_300_K_per_cm3": 5e+20, "conduction_bottom_at": "zone-boundary point k = (0, 0.5, 0.5)", "distance_to_the_next_conduction_band_eV": 0.22, "hole_mass_mₑ": 6.6, "hole_masses_by_direction_mₑ": {"at 14° from [111]": 3.8, "at 19° from [11−1]": 7.0, "at 23° from [1−10]": 20}, "hole_density_of_states_mass_mₑ": 6.8, "effective_density_of_valence_states_at_300_K_per_cm3": 4.4e+20, "valence_top_at": "zone-boundary point k = (0.5, 0, 0)", "distance_to_the_next_valence_band_eV": 0.16}, "ground_state": {"method": "r²SCAN+rVV10", "program": "dft", "energy_above_hull_meV_per_atom": 438, "magnetic_order": "none"}, "notes_on_the_results": {"notes": ["Electrons, whose edge lies at the zone-boundary point k = (0, 0.5, 0.5): 0.73 mₑ at 4° from c, 16.5 at 19° from b and 63 at 18° from the normal to the bc plane, with a harmonic mean of 2.08. Their density-of-states mass, with all bands and valleys, is 7.38 mₑ. At the edge's own wavevector, the next band lies 0.38 eV higher. Among the states within 0.1 eV of the edge, that vertical distance falls to about 0.22 eV.", "The remaining notes are on the crystal's structure and ground state.", "Its volume ends 5% smaller than in the measured structure from which it began. The calculation leaves out thermal and zero-point expansion."], "on_the_method": {"known_error": "We have no test on crystals of molecules or on bands as narrow as its holes', whose masses depend strongly on the functional, and whose real carriers often hop as small polarons."}}, "run_times": {"this_property": ["r²SCAN+rVV10 single point with band energies, 6 runs (58 atoms, 18 k-points): from 8 s (bands at 2 k-points) to 1.8 min (bands at 320 k-points) on 16 vCPUs (Intel Xeon), summing to 6.7 min.", "BoltzTraP2, band interpolation and Boltzmann transport (58 atoms, 5 bands, 571 irreducible k-points): 4 s on 4 vCPUs (AMD EPYC).", "Together these used 1.8 vCPU-hours."]}}